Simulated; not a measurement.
{"series": "Ions by the loss of O from SiOBrX, in the gas", "what_changes": "the ligand X", "about": "These values are gathered from the members' own records, and the series may have further members that aren't given here. A pair of members is compared in the methods that have both. The methods disagree on it if two put it in opposite orders, each by more than any stated margin, and it's otherwise too close to tell if one is within that margin. Signs are counted likewise. A percentage is null where the mean size is within the margin. Agreement between methods doesn't show that they're right.", "quantities": [{"quantity": "the threshold at 0 K of dissociative attachment, with the electron on what is lost, in eV", "methods_and_checks": ["A threshold is the least energy that an electron has to bring for the parts at rest, with no barrier or resonance calculated, and a negative one means that the step gives out energy. Single points in PySCF, in a triple-zeta basis with diffuse functions (quadruple zeta for CCSD(T)), on ωB97X-D3(BJ) structures, with a shared spin–orbit shift and, unless the value is vertical, zero-point energy. A member may never have been made. Each ion has the lowest form that any start reached. Other isomers weren't searched for, and may lie lower. Thresholds of attachment aren't checked against measurements."], "members": [{"member": "e⁻ + Si(O)HBr → SiHBr + O⁻ (X = H)", "ωB97M-V": 4.44, "PBE0-D3(BJ)": 4.51, "r²SCAN-D4": 4.68, "B2GP-PLYP-D3(BJ)": 4.65, "CCSD(T)": 4.59}, {"member": "e⁻ + SiOFBr → SiFBr + O⁻ (X = F)", "ωB97M-V": 3.81, "PBE0-D3(BJ)": 3.9, "r²SCAN-D4": 4.07, "B2GP-PLYP-D3(BJ)": 4.03, "CCSD(T)": 4.01}, {"member": "e⁻ + SiOClBr → SiClBr + O⁻ (X = Cl)", "ωB97M-V": 3.88, "PBE0-D3(BJ)": 3.96, "r²SCAN-D4": 4.12, "B2GP-PLYP-D3(BJ)": 4.09, "CCSD(T)": 4.07}], "agreement": {"margin": 0.05, "all methods": {"on_each_member's_sign": {"agree": 3, "disagree": 0}, "on_each_pair's_order": {"agree": 2, "disagree": 0, "too_close_to_tell": 1}}, "PBE0-D3(BJ) against ωB97M-V": {"on_each_member's_sign": {"agree": 3, "disagree": 0}, "on_each_pair's_order": {"agree": 3, "disagree": 0}, "mean_difference": 0.08, "mean_absolute_difference_as_percent_of_the_mean_size": 2.0, "mean_absolute_difference_in_changes_between_members_as_percent_of_their_mean_size": 3.2}, "r²SCAN-D4 against ωB97M-V": {"on_each_member's_sign": {"agree": 3, "disagree": 0}, "on_each_pair's_order": {"agree": 2, "disagree": 0, "too_close_to_tell": 1}, "mean_difference": 0.247, "mean_absolute_difference_as_percent_of_the_mean_size": 6.1, "mean_absolute_difference_in_changes_between_members_as_percent_of_their_mean_size": 3.2}, "B2GP-PLYP-D3(BJ) against ωB97M-V": {"on_each_member's_sign": {"agree": 3, "disagree": 0}, "on_each_pair's_order": {"agree": 3, "disagree": 0}, "mean_difference": 0.213, "mean_absolute_difference_as_percent_of_the_mean_size": 5.3, "mean_absolute_difference_in_changes_between_members_as_percent_of_their_mean_size": 1.6}, "CCSD(T) against ωB97M-V": {"on_each_member's_sign": {"agree": 3, "disagree": 0}, "on_each_pair's_order": {"agree": 3, "disagree": 0}, "mean_difference": 0.18, "mean_absolute_difference_as_percent_of_the_mean_size": 4.5, "mean_absolute_difference_in_changes_between_members_as_percent_of_their_mean_size": 7.9}}}, {"quantity": "the threshold at 0 K of dissociative ionisation, in eV", "methods_and_checks": ["A threshold is the least energy that an electron has to bring for the parts at rest, with no barrier or resonance calculated, and a negative one means that the step gives out energy. Single points in PySCF, in a triple-zeta basis with diffuse functions (quadruple zeta for CCSD(T)), on ωB97X-D3(BJ) structures, with a shared spin–orbit shift and, unless the value is vertical, zero-point energy. A member may never have been made. Each ion has the lowest form that any start reached. Other isomers weren't searched for, and may lie lower. The check that follows covers only the members that are marked as within it. On 16 measured thresholds of dissociative ionisation (of halomethanes, three hydrides and three carbonyls), ωB97M-V is off by a mean of 0.25 eV (2.1%), which passes the limit of 3% that was set beforehand, as do its trends."], "members": [{"member": "e⁻ + Si(O)HBr → SiHBr⁺ + O + 2 e⁻ (X = H)", "ωB97M-V": 14.92, "PBE0-D3(BJ)": 14.74, "r²SCAN-D4": 14.93, "B2GP-PLYP-D3(BJ)": 14.9, "CCSD(T)": 15.02}, {"member": "e⁻ + SiOFBr → SiFBr⁺ + O + 2 e⁻ (X = F)", "ωB97M-V": 15.16, "PBE0-D3(BJ)": 14.99, "r²SCAN-D4": 15.16, "B2GP-PLYP-D3(BJ)": 15.15, "CCSD(T)": 15.27}, {"member": "e⁻ + SiOClBr → SiClBr⁺ + O + 2 e⁻ (X = Cl)", "ωB97M-V": 14.79, "PBE0-D3(BJ)": 14.6, "r²SCAN-D4": 14.77, "B2GP-PLYP-D3(BJ)": 14.78, "CCSD(T)": 14.9}], "agreement": {"margin": 0.05, "all methods": {"on_each_member's_sign": {"agree": 3, "disagree": 0}, "on_each_pair's_order": {"agree": 3, "disagree": 0}}, "PBE0-D3(BJ) against ωB97M-V": {"on_each_member's_sign": {"agree": 3, "disagree": 0}, "on_each_pair's_order": {"agree": 3, "disagree": 0}, "mean_difference": -0.18, "mean_absolute_difference_as_percent_of_the_mean_size": 1.2, "mean_absolute_difference_in_changes_between_members_as_percent_of_their_mean_size": 5.4}, "r²SCAN-D4 against ωB97M-V": {"on_each_member's_sign": {"agree": 3, "disagree": 0}, "on_each_pair's_order": {"agree": 3, "disagree": 0}, "mean_difference": -0.00333, "mean_absolute_difference_as_percent_of_the_mean_size": 0.1, "mean_absolute_difference_in_changes_between_members_as_percent_of_their_mean_size": 8.1}, "B2GP-PLYP-D3(BJ) against ωB97M-V": {"on_each_member's_sign": {"agree": 3, "disagree": 0}, "on_each_pair's_order": {"agree": 3, "disagree": 0}, "mean_difference": -0.0133, "mean_absolute_difference_as_percent_of_the_mean_size": 0.1, "mean_absolute_difference_in_changes_between_members_as_percent_of_their_mean_size": 2.7}, "CCSD(T) against ωB97M-V": {"on_each_member's_sign": {"agree": 3, "disagree": 0}, "on_each_pair's_order": {"agree": 3, "disagree": 0}, "mean_difference": 0.107, "mean_absolute_difference_as_percent_of_the_mean_size": 0.7, "mean_absolute_difference_in_changes_between_members_as_percent_of_their_mean_size": 2.7}}}, {"quantity": "the threshold at 0 K of dissociative attachment, with the electron on what remains, in eV", "methods_and_checks": ["A threshold is the least energy that an electron has to bring for the parts at rest, with no barrier or resonance calculated, and a negative one means that the step gives out energy. Single points in PySCF, in a triple-zeta basis with diffuse functions (quadruple zeta for CCSD(T)), on ωB97X-D3(BJ) structures, with a shared spin–orbit shift and, unless the value is vertical, zero-point energy. A member may never have been made. Each ion has the lowest form that any start reached. Other isomers weren't searched for, and may lie lower. Thresholds of attachment aren't checked against measurements."], "members": [{"member": "e⁻ + Si(O)HBr → SiHBr⁻ + O (X = H)", "ωB97M-V": 4.72, "PBE0-D3(BJ)": 4.46, "r²SCAN-D4": 4.67, "B2GP-PLYP-D3(BJ)": 4.76, "CCSD(T)": 4.69}, {"member": "e⁻ + SiOFBr → SiFBr⁻ + O (X = F)", "ωB97M-V": 4.45, "PBE0-D3(BJ)": 4.21, "r²SCAN-D4": 4.47, "B2GP-PLYP-D3(BJ)": 4.49, "CCSD(T)": 4.49}, {"member": "e⁻ + SiOClBr → SiClBr⁻ + O (X = Cl)", "ωB97M-V": 4.13, "PBE0-D3(BJ)": 3.9, "r²SCAN-D4": 4.14, "B2GP-PLYP-D3(BJ)": 4.16, "CCSD(T)": 4.15}], "agreement": {"margin": 0.05, "all methods": {"on_each_member's_sign": {"agree": 3, "disagree": 0}, "on_each_pair's_order": {"agree": 3, "disagree": 0}}, "PBE0-D3(BJ) against ωB97M-V": {"on_each_member's_sign": {"agree": 3, "disagree": 0}, "on_each_pair's_order": {"agree": 3, "disagree": 0}, "mean_difference": -0.243, "mean_absolute_difference_as_percent_of_the_mean_size": 5.5, "mean_absolute_difference_in_changes_between_members_as_percent_of_their_mean_size": 5.1}, "r²SCAN-D4 against ωB97M-V": {"on_each_member's_sign": {"agree": 3, "disagree": 0}, "on_each_pair's_order": {"agree": 3, "disagree": 0}, "mean_difference": -0.00667, "mean_absolute_difference_as_percent_of_the_mean_size": 0.6, "mean_absolute_difference_in_changes_between_members_as_percent_of_their_mean_size": 11.9}, "B2GP-PLYP-D3(BJ) against ωB97M-V": {"on_each_member's_sign": {"agree": 3, "disagree": 0}, "on_each_pair's_order": {"agree": 3, "disagree": 0}, "mean_difference": 0.0367, "mean_absolute_difference_as_percent_of_the_mean_size": 0.8, "mean_absolute_difference_in_changes_between_members_as_percent_of_their_mean_size": 1.7}, "CCSD(T) against ωB97M-V": {"on_each_member's_sign": {"agree": 3, "disagree": 0}, "on_each_pair's_order": {"agree": 3, "disagree": 0}, "mean_difference": 0.01, "mean_absolute_difference_as_percent_of_the_mean_size": 0.7, "mean_absolute_difference_in_changes_between_members_as_percent_of_their_mean_size": 11.9}}}]}